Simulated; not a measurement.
{"formula": "VTe2", "space_group": "C2/m", "property": "band gap", "method": {"name": "HSE06, without phonons or spin–orbit coupling", "program": "dft", "known_error": "In our tests HSE06 left no gap in two magnets that are measured to have one of about 1 eV or more."}, "notes": ["The calculation keeps the crystal's symmetry, so it could miss a gap that needs orbitals or charges to order, or atoms to pair.", "The remaining notes are on the crystal's structure and ground state.", "r²SCAN+rVV10 can give a metal moments that are too large, or that the real one lacks, and can choose the wrong order.", "r²SCAN's large moments on V made several metals' volumes over 5% too large in our tests."], "caution": "The crystal's structure or ground state is in some doubt; see the notes after the results.", "structure": {"cell": {"a": 6.256, "b": 3.823, "c": 6.493, "beta": 90.73}, "sites": [["V", "2a", 0, 0, 0], ["Te", "4i", 0.3335, 0, 0.7443]], "relaxed_in": "r²SCAN+rVV10", "starting_structure": "a calculated one from the Materials Project"}, "values": {"band_gap_eV": 0.0}, "ground_state": {"method": "r²SCAN+rVV10", "program": "dft", "energy_above_hull_meV_per_atom": 99, "band_gap_eV": 0.0, "band_gap_with_spin_orbit_eV": 0.0, "magnetic_order": "ferromagnetic", "kind_of_order_is_decided_in_this_method": false}, "notes_on_the_results": {"notes": ["Neither spin has a gap at the Fermi level in HSE06.", "The remaining notes are on the crystal's structure and ground state.", "The crystal's relaxation began in space group P-3m1 with 3 atoms in the primitive cell, and didn't keep that symmetry.", "The crystal lies 99 meV per atom above another structure of this formula, one built by analogy with a form of MnTe₂, in space group Pa-3.", "The magnetic order is undecided, since the lowest states are too close to rank with confidence."]}, "run_times": {"this_property": ["HSE06 single point with band energies, 2 runs (3 atoms, 180 k-points, bands at 4 k-points, spin-polarised): 2.1 to 2.4 min each on 16 vCPUs.", "PBEsol+U single point, 6 runs (3 atoms, 36 k-points, spin-polarised): 2 to 20 s each on 4 vCPUs (AMD EPYC), summing to 38 s.", "PBEsol+U search for the lowest filling of the orbitals (3 atoms, 36 k-points, spin-polarised, light settings): 48 s on 4 vCPUs (Intel Xeon).", "Together these used 77 vCPU-minutes."]}}